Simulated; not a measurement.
{"property": "binding of a point defect to a dislocation", "host": "Ge", "host_structure": "diamond-cubic", "dislocation": "90° Shockley partial", "burgers_vector": "1/6⟨112⟩, 2.32 Å long", "line": "⟨110⟩", "glide_plane": "{111}", "form": "glide set, with the double-period reconstruction", "defect": "Pt in place of Ge", "series": ["Substitutes for Ge, and its vacancy, at the 90° Shockley partial (double period) in Ge, by defect", "Pt in place of Ge at the dislocations of Ge, by dislocation", "Substitutional Pt at the 90° Shockley partial (double period) in diamond-cubic elements, by host"], "definition": "The defect's energy in the perfect crystal less that at its best place found at the core, each over the same cell without it, so that a positive value means attraction. The defect is defined by the atoms added and removed, and may take any shape. The main value has the Fermi level at the middle of each method's own gap, and on each side the charge that HSE06 makes stable there, among those found. The cores' own bands keep their filling.", "cell": "A periodic cell of 576 atoms, 16.1 Å long along the line, has two straight dislocations of opposite sign, joined by a ribbon of intrinsic stacking fault. Each lies 20 Å from the nearest other, and the cell was strained to cancel its mean stress, except along the line. One dislocation takes the defect.", "method": "Plane-wave PAW DFT in our DFT code, at 0 K, with no vibrations or spin–orbit coupling. Every run has a cutoff of 330 eV (the middle of its fade, and below the program's default for many elements), with our DFT code's larger frozen core for Ge, and Gaussian smearing of 0.01 eV. r²SCAN relaxed the structures, at its own lattice. The values in HSE06 and a dielectric-dependent r²SCAN hybrid (5.6% exact exchange, which is 1/ε∞ in r²SCAN) are single points on those. Each supercell's energy follows our DFT code's search for lower electronic states, magnetic ones included. The reference is a perfect supercell of 576 atoms with the same length along the line. Forces are under 0.02 eV/Å, at the k-point (¼, ¼, ¼). Charged cells have Kumagai and Oba's correction, with r²SCAN's static permittivity (a mean of 17.7), and the two cells are aligned by the potential at the atoms farthest from the cores. A charge counts only where our own test finds its carriers bound to the defect, and not spread through the cell or along a core. A carrier that only a hybrid's own relaxation would trap is missed.", "search": "At the core the learned potential PET-MAD made 79 relaxations, from unlike sites and from random leaps. At each charge of the main search another learned potential relaxed 59 starts. DFT relaxed 22 structures: the lowest of those and some sites picked for their strain or bonding, and at other charges its own lowest and some with a bond opened, and some for their likeness to the crystal's best. The perfect crystal was searched likewise, with 5 in DFT.", "known_errors": "This kind of calculation missed its small check against measurements. In Si, r²SCAN binds neutral O 44% and neutral B 90% more strongly than measured, and neutral Au 53% more weakly, though measurements average over sites. A weaker check of sites, mostly against images of nitride alloys, passed with 9 of 10: in eight cases in GaN, AlN and diamond (four from one experiment) r²SCAN puts the solute on the observed side of the core, as its size alone would, and in GaN it picks the dislocation that gathers more Al, but not the one that gathers more Mg. Binding energies in other hosts, and the charge levels, are unchecked. In 15 repeats, a cell with 1.8 times the atoms changed r²SCAN's binding by 0.025 eV (3%) on average, and by up to 0.08 eV (20%) for a charged dopant in GaAs. In 5, a longer line changed it by 0.016 eV (1%) on average. In 29 random cases, two searches from different seeds, one twice as wide and neither with exchanges of atoms, gave main values within 0.05 eV in 25. For a vacancy and an interstitial in SiC they differed by 0.6 and 0.7 eV (19 and 66%). In 6 cases the energy at some charge differed by over 0.1 eV, so the other charges and the levels are less sure. On 67 bindings in 14 semiconductors, r²SCAN in VASP differed by 0.024 eV (2%) on average, and at most by 0.18 eV (43%), for Cu in InP. That leaves out five in which VASP ended in another spin state, and those in which it gave no value. In 58 tests of r²SCAN, PBEsol and RPBE on small cells, these settings gave forces within 0.5% of those at 600 eV with the default cores.", "doubts": ["Some of these results are doubtful; see the notes after them."], "charge": {"at_the_core": -2, "in_the_perfect_crystal": 0}, "binding_energy_eV": {"r²SCAN": 0.86, "HSE06": 1.11, "dielectric-dependent r²SCAN hybrid": 0.96}, "agreement": "All find attraction. They span 0.25 eV, or 26% of their mean size.", "by_charge": {"+2": {"r²SCAN at the core": "leaves holes in a band", "r²SCAN in the perfect crystal": "4 Ge at 2.41 Å, 0.0 μB"}, "+1": {"r²SCAN at the core": "leaves holes in a band", "r²SCAN in the perfect crystal": "4 Ge at 2.41 Å, 1.0 μB"}, "0": {"r²SCAN at the core": "4 Ge at 2.40–2.46 Å, 0.0 μB", "r²SCAN in the perfect crystal": "4 Ge at 2.40 Å, 0.0 μB", "binding_eV": {"r²SCAN": 0.85, "HSE06": 0.99}}, "−1": {"r²SCAN at the core": "4 Ge at 2.36–2.43 Å, 1.0 μB", "r²SCAN in the perfect crystal": "4 Ge at 2.38–2.40 Å, 1.0 μB", "binding_eV": {"r²SCAN": 1.04, "HSE06": 1.13}}, "−2": {"r²SCAN at the core": "4 Ge at 2.36–2.42 Å, 0.0 μB", "r²SCAN in the perfect crystal": "4 Ge at 2.37 Å, 0.0 μB, and metastable, as freeing carriers to a band gains 0.16 eV"}}, "charge_levels": {"about": "Transitions between the charges that count, in eV above the perfect crystal's valence edge, so with no shallow, hydrogen-like ones. HSE06 has only the charges that r²SCAN makes stable in or near its gap, at the core or in the crystal. The core's are given only within the window in which the clean core stays neutral, as judged by the clean array's bands and by opening a bond to trap two carriers.", "r²SCAN": {"crystal's_gap": 0.34, "in_the_perfect_crystal": {"+1/0": 0.05, "0/−1": 0.33}, "window": [0.02, 0.24], "at_the_core": {"0/−1": 0.14, "−1/−2": 0.19}, "binding_eV_with_the_Fermi_level_at_the_window's_ends": [0.82, 1.0]}, "HSE06": {"crystal's_gap": 0.77, "in_the_perfect_crystal": {"+1/0": 0.08, "0/−1": 0.47, "−1/−2": 0.67}, "window": [0.04, 0.61], "at_the_core": {"0/−2": 0.32}, "binding_eV_with_the_Fermi_level_at_the_window's_ends": [0.94, 1.42]}}, "by_place": {"about": "r²SCAN's binding at each unlike place that it relaxed, with the charge 0 there and in the perfect crystal.", "columns": ["x from the core's middle (Å)", "y", "the clean site's volume (% over the crystal's)", "nearest atoms", "binding (eV)"], "rows": [[-2.6, -0.5, 4.0, "4 Ge at 2.40–2.46 Å", 0.85], [2.9, -0.5, 3.1, "4 Ge at 2.41–2.46 Å", 0.81], [0.7, 0.3, 2.6, "4 Ge at 2.36–2.44 Å", 0.78], [-0.4, 0.2, 2.5, "4 Ge at 2.36–2.46 Å", 0.76], [0.9, -0.5, 0.6, "4 Ge at 2.40–2.47 Å", 0.69], [2.3, 3.5, 7.2, "4 Ge at 2.42–2.45 Å", 0.31], [-2.3, -3.8, -5.8, "4 Ge at 2.38–2.39 Å", 0.12], [-9.2, 9.4, 0.2, "4 Ge at 2.40–2.41 Å", 0.04, "between the dislocations"]]}, "structures_in_r²SCAN": {"about": "Of the main states. Atoms are given in Å from the guest, with z along the line, and at the core y normal to {111}. The crystal's nearest neighbours are 2.46 Å apart. A Löwdin charge depends on its basis, and suits only a comparison of the two places.", "clean_core": {"period_ang": 8.03, "in_8.03_ang_of_line": {"rings_of_3_4_5_or_7_atoms": {"5": 4, "7": 8}, "atoms_without_their_four_usual_neighbours": {}}, "shortest_and_longest_bonds_ang": {"Ge–Ge": [2.4, 2.58]}, "least_and_greatest_bond_angle_deg": [94, 134]}, "at_the_core": {"ang_from_the_core's_middle": 1.0, "side": "level with its middle", "clean_site's_Voronoi_volume_percent_over_the_crystal's": 2.6, "clean_site's_neighbours": {"Ge": 4}, "electron's_potential_energy_at_the_clean_site_over_the_far_atoms'_eV": 0.01, "nearest_atoms": "4 Ge at 2.36–2.42 Å", "ang_off_its_site": 0.04, "host_atoms_that_moved_over_0.3_bonds": 0, "Lowdin_charge_e": 0.38, "moment_added_to_the_cell_muB": 0.0, "charge_correction_eV": 0.16, "atoms": ["Pt 0.00 0.00 0.00", "Ge -1.16 -0.92 -1.84", "Ge -0.86 2.22 -0.29", "Ge 2.12 -1.04 -0.42", "Ge -0.01 -0.89 2.25", "Ge 1.52 3.12 -0.40", "Ge 3.36 -0.11 1.48", "Ge -3.54 -1.00 -0.69", "Ge -0.66 -3.27 1.75", "Ge 3.06 -0.14 -2.51", "Ge 2.83 2.33 1.58", "Ge -0.77 -3.35 -2.28", "Ge -2.06 3.22 1.63", "Ge 2.21 -1.07 3.40", "Ge 0.33 -4.23 -0.29", "Ge -1.47 -0.09 4.02", "Ge 2.60 -3.43 -0.40", "Ge 2.79 2.34 -2.41", "Ge -1.55 -0.04 -4.12"]}, "in_the_perfect_crystal": {"nearest_atoms": "4 Ge at 2.40 Å", "ang_off_its_site": 0.02, "host_atoms_that_moved_over_0.3_bonds": 0, "Lowdin_charge_e": 0.4, "moment_added_to_the_cell_muB": 0.0, "relaxation_volume_from_the_cell's_pressure_ang3": -1.4, "atoms": ["Pt 0.00 0.00 0.00", "Ge 1.18 -0.63 1.99", "Ge -2.24 -0.85 -0.19", "Ge 0.99 -0.85 -2.01", "Ge 0.08 2.40 0.13", "Ge -3.37 0.00 1.89", "Ge 1.14 -3.14 1.94", "Ge 3.36 0.00 -1.97", "Ge -1.11 3.20 -1.93", "Ge 0.03 0.04 4.04", "Ge -2.33 -3.30 -0.06", "Ge 1.14 -3.30 -2.06", "Ge -1.14 3.32 2.04", "Ge 2.35 3.32 0.03", "Ge -0.02 -0.01 -4.07", "Ge 3.53 0.04 2.04", "Ge -3.51 -0.01 -2.09"]}}, "notes_on_the_results": {"doubts": ["Our DFT code warned of gap_may_close in HSE06 and the dielectric-dependent r²SCAN hybrid."]}, "run_times": ["r²SCAN relaxation of the host alone in the dipole's cell, with a search for lower electronic states, in our DFT code (576 atoms): 376 s on 32 vCPUs (AMD EPYC).", "a search of a defect's sites and shapes, with the learned potential PET-MAD, 2 runs (576 atoms): 162 to 389 s each on 16 vCPUs (AMD EPYC, Intel Xeon).", "r²SCAN relaxation of the defect in the dipole's cell, with a search for lower electronic states, in our DFT code, 22 runs (576 atoms): 37 to 82 s each on one H100.", "relaxations with a learned potential, and not DFT, 9 runs (576 atoms): 6 to 16 s each on one shared H100.", "HSE06 single point of the defect in the dipole's cell, with a search for lower electronic states, in our DFT code, 3 runs (576 atoms): 61 to 77 s each on one H100.", "HSE06 single point of the host alone in the dipole's cell, with a search for lower electronic states, in our DFT code (576 atoms): 48 s on one H200.", "HSE06 single point of the defect in the dipole's cell, with a search for lower electronic states, in our DFT code (576 atoms): 1,392 s on 60 vCPUs (AMD EPYC).", "r²SCAN relaxation of carriers that the clean core traps, in the dipole's cell, with a search for lower electronic states, in our DFT code, 2 runs (576 atoms): 417 to 443 s each on 32 vCPUs (AMD EPYC).", "dielectric-dependent r²SCAN hybrid single point of the defect in the dipole's cell, with a search for lower electronic states, in our DFT code (576 atoms): 80 s on one H100.", "dielectric-dependent r²SCAN hybrid single point of the host alone in the dipole's cell, with a search for lower electronic states, in our DFT code (576 atoms): 61 s on one H200.", "r²SCAN relaxation of the host alone in the perfect supercell, with a search for lower electronic states, in our DFT code (576 atoms): 359 s on 32 vCPUs (AMD EPYC).", "r²SCAN relaxation of the defect in the perfect supercell, with a search for lower electronic states, in our DFT code, 5 runs (576 atoms): 676 to 947 s each on 32 vCPUs (AMD EPYC).", "HSE06 single point of the defect in the perfect supercell, with a search for lower electronic states, in our DFT code, 3 runs (576 atoms): 65 to 69 s each on one H100.", "HSE06 single point of the host alone in the perfect supercell, with a search for lower electronic states, in our DFT code (576 atoms): 46 s on one H200.", "HSE06 single point of the defect in the perfect supercell, with a search for lower electronic states, in our DFT code, 2 runs (576 atoms): 56 to 59 s each on one H200.", "dielectric-dependent r²SCAN hybrid single point of the defect in the perfect supercell, with a search for lower electronic states, in our DFT code (576 atoms): 73 s on one H200.", "dielectric-dependent r²SCAN hybrid single point of the host alone in the perfect supercell, with a search for lower electronic states, in our DFT code (576 atoms): 62 s on one H200."]}